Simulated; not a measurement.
{"formula": "GdYb3V4O16", "space_group": "C222", "property": "magnetic ground state among collinear orders", "method": {"name": "r²SCAN", "program": "dft", "known_error": "On compounds of Ce, Yb and the actinides in our tests, it told rightly whether a magnet has a net moment or is an antiferromagnet in 29 of 41, and gave moments to 30 of 43 that have no magnetic order. Its competing phases and elements may have used any of our builds. Put on one zero, their energies agreed within 0.13 meV per atom in nine of ten, but about one magnetic run in fifty ended in another state."}, "notes": ["The moments are spins alone, and a site's is that within a sphere whose radius is about 0.4 of its atom's shortest bond.", "A label such as Yb1 counts that element's sites, in the structure's order.", "The values with spin–orbit coupling rest on a further run, with no atom moved and the spins started along c. All the others leave it out.", "r²SCAN binds trivalent Yb too weakly, by about 0.6 eV for each Yb atom beyond its usual error, and divalent YbCl₂ by 0.4, in our tests against measurement. It also puts Yb's filled 4f levels too high, which narrows the gap of a compound of divalent Yb or closes it.", "Beside the open 4f shell of trivalent Ce, Eu or Yb, the gap in r²SCAN usually opens at the 4f levels, and was 4 to 8 times too narrow in our tests on five oxides.", "With spin–orbit coupling a gap in r²SCAN is usually too narrow, so it needn't be nearer the real one than the gap without."], "caution": "Some of these results are doubtful; see the notes after them.", "structure": {"cell": {"a": 6.256, "b": 10.004, "c": 10.03}, "sites": [["Gd", "2a", 0, 0, 0], ["Yb", "2c", 0.5, 0, 0.5], ["Yb", "4k", 0.25, 0.25, 0.2521], ["V", "2b", 0, 0.5, 0], ["V", "2d", 0, 0, 0.5], ["V", "4k", 0.25, 0.25, 0.7447], ["O", "8l", 0.0743, 0.1588, 0.8372], ["O", "8l", 0.0745, 0.3436, 0.6538], ["O", "8l", 0.1717, 0.406, 0.0933], ["O", "8l", 0.1744, 0.0927, 0.4072]], "relaxed_in": "r²SCAN", "starting_structure": "a guess, made by putting other elements into another crystal's structure, and relaxing or resizing it with learned potentials"}, "values": {"magnetic_order": "ferromagnetic", "kind_of_order_is_decided_in_this_method": false, "net_moment_μB_per_formula_unit": 10.0, "magnetisation_T": 0.37, "site_moments_μB": {"Gd": 6.87, "Yb1": 0.96, "Yb2": 0.96}, "with_spin_orbit": {"sizes_of_spin_moments_μB": {"Gd": 6.84, "Yb": 0.88}, "net_spin_moment_μB_per_formula_unit": 9.72}, "without_it_on_the_same_k_points": {"sizes_of_spin_moments_μB": {"Gd": 6.87, "Yb": 0.96}, "net_spin_moment_μB_per_formula_unit": 10.0}, "list_of_orders": [{"order": "Gd opposed to Yb (spins opposed in none of the Yb1–Yb2 pairs at 3.86 Å, all of the Gd–Yb2 pairs at 3.89 Å and none of the Yb2–Yb2 pairs at 5.87 Å)", "energy_meV_per_magnetic_atom": -0.1}, {"order": "parallel spins", "energy_meV_per_magnetic_atom": 0}, {"order": "spins opposed in 1/4 of the Yb1–Yb2 pairs at 3.86 Å, 3/4 of the Gd–Yb2 pairs at 3.89 Å and half of the Yb2–Yb2 pairs at 5.87 Å", "energy_meV_per_magnetic_atom": 0.0}, {"order": "spins opposed in all of the Yb1–Yb2 pairs at 3.86 Å, all of the Gd–Yb2 pairs at 3.89 Å and none of the Yb2–Yb2 pairs at 5.87 Å", "energy_meV_per_magnetic_atom": 0.2}]}, "ground_state": {"method": "r²SCAN", "program": "dft", "energy_above_hull_meV_per_atom": 0}, "notes_on_the_results": {"notes": ["By their coarse meshes of k-points, the list's energies can be several meV off.", "The lowest orders that were compared lie within 1 meV per magnetic atom of each other, so in this method the crystal would order only below about 10 K, if at all, unless other pairs of spins couple more strongly.", "The magnetic order is undecided, since the lowest states are too close to rank with confidence. One of them has a net moment of 4.0 μB per formula unit, and the values are for another.", "No state is clearly lower than this one, of those found from 15 collinear starts. The list's distances and energies, per Gd or Yb atom, are from rougher runs with fewer k-points, on the structure relaxed from parallel spins. With the full k-points, and relaxed only where that promised a gain, the best other state lies 0.1 meV per Gd or Yb atom lower. That is so slight that parallel spins are shown by convention. The list leaves out further states, from 0.0 up."]}}